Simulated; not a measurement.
{"material": "amorphous SiO₂/largely crystalline HfO₂ with an oxide layer of 50% Ba and 50% Pa", "family": "dipole layers between amorphous silica and largely crystalline hafnia", "design": {"dopant": "Ba", "codopant": "Pa", "share": 50}, "added_cations_1e14_per_cm2": {"Ba": 3.63, "Pa": 3.63}, "method": "Learned potentials made this structure. NEP89 quenched the two films, and PET-MAD relaxed them, and then, with every mass set to 25 u, melted the middle of the stack at 5000 K, held it at 3200 K for 4.5 ps, cooled it to 1400 K in 9 ps and then to 100 K, and relaxed it. r²SCAN at 500 eV (PAW, Γ point, dipole correction) then relaxed it for up to 12 steps, towards 0.12 eV/Å. Atoms tagged 0 stayed where the potentials put them, and those tagged 2 moved as one body. The undoped stacks' and crystalline oxides' values were calculated beforehand in the DFT code, with the same PAW files. A threshold shift is the vacuum step of a blank, which is the same stack with a layer of HfO₂, less this stack's.", "check_against_measurements": "This method missed its check: for six elements, differences between mean shifts were 0.32 V off, where 0.25 was allowed and predicting no change gives 0.44. That supports a large change's direction, and not its size. The other quantities are unchecked. No measured shift was compared for Ba. No measured shift was compared for Pa.", "limits": "There is no silicon channel, gate metal or fixed charge, and the layer was put at the interface by hand. The potentials have no explicit long-range electrostatics. PET-MAD's energies favour large dipoles more than r²SCAN's do, so it probably exaggerates differences between layers. The slab's free faces can set its gap. The melt's height is fixed by an assumed volume for each oxide, which the added thickness mostly repeats.", "note": "This is one small glass. Its step scatters from glass to glass by 0.6 to 1.2 V, depending on the layer, so only the mean of many is a prediction. A state's shares are as the DFT code divides it among the atoms, and another division would give other shares.", "zero_of_the_shifts": "The blank only adds HfO₂ to HfO₂, which should shift nothing, yet its vacuum step lies 0.26 ± 0.05 V from that of the stack with no layer, for an unknown cause. So the zero of these shifts is unsure by about that much, and those from the blank were mostly more negative than the measured ones.", "threshold_shift_of_all_cells_V": {"mean": -0.665, "standard_error": 0.073, "cells": 128, "mean_from_the_stack_with_no_layer": -0.401}, "r2SCAN": {"vacuum_step_hafnia_less_silica_eV": -0.624, "slab_gap_eV": 2.999, "highest_filled_state_shares": {"Si": 0.0, "O": 0.94, "Hf": 0.03, "Ba": 0.0, "Pa": 0.02}, "lowest_empty_state_shares": {"Si": 0.0, "O": 0.13, "Hf": 0.01, "Ba": 0.0, "Pa": 0.86}, "threshold_shift_V": -0.903, "largest_force_left_eV_per_angstrom": 0.066, "dopants": {"Ba": {"effective_coordination_number": 5.62, "oxygen_bond_angstrom": 2.757, "share_of_its_oxygens_on_Si": 0.58, "share_of_its_oxygens_on_Hf": 0.42}, "Pa": {"effective_coordination_number": 6.38, "oxygen_bond_angstrom": 2.217, "share_of_its_oxygens_on_Si": 0.22, "share_of_its_oxygens_on_Hf": 0.74}}, "Si_O_Si_bridges": 43, "oxygens_on_one_Si": 10, "O_O_bonds": 0}, "structure_from_the_learned_potentials": {"cell_angstrom": [10.5, 10.5, 30.0], "elements": "Si Si O O Si O Si O Si Si O O O O O O Si O O Si O O Si O O O O O Si O O O O Si O O Si Si O O Si O Si Si O O Si Si O O O O O O Si O O O O O O O Si O O Si O Si Si O O Si O O O Hf Hf O Hf Hf O Hf Hf O O O O O O Hf O O O O O O O O O Hf Hf O O O Hf Hf O O O Hf O O O O Hf O Hf O O Hf Hf O Hf Hf Hf Hf O O O O O Hf O Hf O O O O O Hf O O O Hf Ba O Pa O O O Pa O O Ba O O O Ba O O O Ba Pa O O Pa", "tags": "1010111100011110001000011011000000011001111000111010100111000110000100011122122211121221221112212221211211121222212111221211212111222211212111221111111111111111111111", "positions_angstrom": [[9.88, 2.472, 12.428], [3.743, 7.962, 6.392], [7.546, 2.742, 16.964], [6.683, 7.696, 8.286], [0.538, 1.409, 15.201], [1.215, 7.866, 9.713], [6.193, 8.407, 11.492], [2.717, 5.639, 9.485], [7.82, 4.75, 7.445], [2.595, 2.684, 7.721], [5.491, 1.182, 6.558], [0.175, 2.886, 11.038], [6.014, 3.187, 12.454], [2.0, 0.7, 14.959], [5.979, 9.707, 10.515], [7.615, 5.301, 8.963], [2.109, 6.927, 8.701], [10.08, 1.79, 8.557], [6.239, 6.967, 10.666], [6.416, 6.373, 9.171], [4.412, 10.348, 8.52], [3.906, 3.559, 8.04], [4.159, 0.345, 6.984], [7.593, 9.138, 15.765], [7.661, 8.522, 12.25], [9.396, 4.462, 7.281], [5.326, 3.688, 16.014], [4.571, 1.388, 10.961], [6.806, 7.455, 6.675], [1.114, 6.364, 7.569], [6.284, 1.548, 9.054], [2.072, 2.208, 9.157], [2.573, 7.153, 5.539], [4.028, 4.717, 9.161], [5.128, 5.672, 8.508], [8.648, 3.483, 12.583], [10.084, 8.142, 9.789], [6.64, 1.864, 7.489], [7.368, 5.939, 6.419], [3.361, 3.127, 12.677], [10.128, 10.308, 11.491], [0.282, 2.422, 13.818], [6.872, 4.06, 16.208], [9.496, 8.738, 6.747], [3.752, 9.564, 6.091], [1.523, 3.654, 7.048], [7.285, 3.162, 13.437], [0.654, 1.858, 9.838], [4.556, 4.047, 10.513], [0.493, 5.216, 5.352], [7.342, 4.288, 14.634], [6.892, 3.44, 7.212], [9.285, 0.978, 12.175], [9.544, 8.254, 8.308], [1.056, 6.641, 5.977], [9.53, 7.152, 10.963], [9.472, 9.597, 10.227], [0.941, 0.505, 10.778], [3.296, 7.754, 7.956], [2.926, 1.389, 6.83], [8.011, 1.134, 7.091], [10.352, 9.08, 12.549], [4.577, 2.905, 11.693], [10.473, 7.84, 5.794], [5.292, 7.533, 6.059], [9.605, 1.288, 7.063], [10.063, 10.273, 6.682], [5.291, 0.484, 9.789], [0.107, 3.94, 6.344], [7.954, 8.522, 6.204], [10.096, 2.412, 5.955], [9.146, 7.83, 12.439], [5.738, 2.176, 20.955], [8.405, 9.398, 20.682], [1.818, 4.041, 22.831], [8.537, 0.54, 24.213], [6.81, 2.12, 18.959], [4.536, 7.546, 22.638], [3.29, 0.542, 24.223], [5.951, 2.292, 23.113], [7.866, 0.344, 18.228], [1.575, 5.871, 19.251], [3.909, 4.412, 17.175], [9.788, 4.044, 22.627], [0.354, 2.277, 20.914], [9.787, 0.543, 22.631], [4.586, 2.295, 24.589], [3.157, 9.268, 20.657], [4.536, 0.546, 22.635], [0.704, 5.792, 23.113], [8.141, 7.692, 18.793], [4.132, 8.966, 15.77], [5.505, 0.824, 16.081], [9.785, 7.543, 22.628], [1.817, 7.544, 22.833], [4.14, 5.995, 15.812], [9.835, 2.295, 24.587], [7.395, 9.293, 24.637], [7.394, 5.788, 24.642], [6.899, 9.308, 19.321], [5.951, 9.292, 23.115], [5.71, 5.9, 20.944], [8.375, 2.057, 20.35], [2.144, 2.292, 24.648], [1.684, 9.237, 19.198], [9.652, 0.534, 20.57], [0.458, 9.278, 20.955], [2.145, 9.293, 24.648], [0.333, 7.574, 18.92], [3.289, 7.542, 24.225], [7.066, 0.542, 22.821], [4.536, 4.05, 22.637], [1.816, 0.542, 22.835], [7.402, 4.05, 19.39], [0.704, 2.292, 23.117], [3.102, 2.238, 20.671], [9.504, 7.574, 20.464], [5.629, 7.791, 18.913], [9.836, 9.288, 24.587], [8.54, 7.538, 24.214], [9.239, 4.028, 20.506], [7.393, 2.29, 24.636], [4.222, 0.535, 20.526], [4.305, 7.511, 20.445], [0.703, 9.291, 23.116], [2.871, 7.425, 16.439], [7.067, 4.042, 22.823], [0.453, 2.28, 16.575], [8.371, 5.907, 20.564], [2.886, 7.529, 18.83], [7.063, 7.54, 22.829], [3.289, 4.042, 24.224], [9.835, 5.789, 24.584], [8.539, 4.039, 24.212], [4.874, 5.417, 18.594], [0.015, 4.132, 18.958], [4.586, 5.793, 24.599], [0.255, 0.414, 18.885], [2.143, 5.793, 24.644], [6.882, 6.019, 18.991], [5.696, 9.278, 21.019], [3.061, 5.838, 20.714], [4.588, 9.295, 24.594], [5.949, 5.79, 23.12], [2.119, 4.688, 14.035], [5.498, 0.347, 18.97], [3.599, 0.353, 16.599], [2.604, 4.071, 18.928], [2.83, 0.502, 18.81], [1.825, 7.428, 14.812], [7.7, 0.625, 15.953], [0.364, 5.847, 20.952], [9.172, 6.997, 13.769], [9.982, 8.077, 16.049], [1.877, 9.257, 17.13], [7.202, 5.457, 16.988], [9.85, 0.303, 15.305], [2.773, 9.276, 13.188], [7.434, 1.719, 14.137], [2.98, 2.46, 16.937], [4.994, 2.945, 18.591], [6.312, 7.13, 14.697], [4.355, 3.982, 20.395], [1.972, 5.67, 17.173], [5.068, 8.31, 12.618], [1.358, 2.333, 18.651]]}, "structure_after_r2SCAN": {"cell_angstrom": [10.5, 10.5, 30.0], "elements": "Si Si O O Si O Si O Si Si O O O O O O Si O O Si O O Si O O O O O Si O O O O Si O O Si Si O O Si O Si Si O O Si Si O O O O O O Si O O O O O O O Si O O Si O Si Si O O Si O O O Hf Hf O Hf Hf O Hf Hf O O O O O O Hf O O O O O O O O O Hf Hf O O O Hf Hf O O O Hf O O O O Hf O Hf O O Hf Hf O Hf Hf Hf Hf O O O O O Hf O Hf O O O O O Hf O O O Hf Ba O Pa O O O Pa O O Ba O O O Ba O O O Ba Pa O O Pa", "tags": "1010111100011110001000011011000000011001111000111010100111000110000100011122122211121221221112212221211211121222212111221211212111222211212111221111111111111111111111", "positions_angstrom": [[9.715, 2.587, 12.2], [3.743, 7.962, 6.392], [7.408, 2.879, 16.666], [6.683, 7.696, 8.286], [0.374, 1.474, 14.914], [1.229, 7.881, 9.714], [6.136, 8.433, 11.414], [2.716, 5.644, 9.481], [7.82, 4.75, 7.445], [2.595, 2.684, 7.721], [5.491, 1.182, 6.558], [0.142, 3.001, 10.905], [5.876, 3.19, 12.404], [1.828, 0.783, 14.618], [6.008, 9.728, 10.437], [7.615, 5.301, 8.963], [2.109, 6.927, 8.701], [10.08, 1.79, 8.557], [6.221, 6.965, 10.653], [6.416, 6.373, 9.171], [4.412, 10.348, 8.52], [3.906, 3.559, 8.04], [4.159, 0.345, 6.984], [7.377, 9.282, 15.779], [7.582, 8.562, 12.195], [9.396, 4.462, 7.281], [5.263, 3.894, 15.609], [4.499, 1.366, 10.935], [6.806, 7.455, 6.675], [1.114, 6.364, 7.569], [6.284, 1.548, 9.054], [2.072, 2.208, 9.157], [2.573, 7.153, 5.539], [4.028, 4.717, 9.161], [5.128, 5.672, 8.508], [8.502, 3.629, 12.24], [10.097, 8.174, 9.777], [6.64, 1.864, 7.489], [7.368, 5.939, 6.419], [3.196, 3.111, 12.606], [10.01, 10.392, 11.426], [0.077, 2.518, 13.592], [6.8, 4.208, 15.892], [9.496, 8.738, 6.747], [3.752, 9.564, 6.091], [1.523, 3.654, 7.048], [7.234, 3.291, 13.22], [0.648, 1.892, 9.818], [4.502, 4.036, 10.505], [0.493, 5.216, 5.352], [7.368, 4.446, 14.364], [6.892, 3.44, 7.212], [9.101, 1.109, 11.89], [9.544, 8.254, 8.308], [1.056, 6.641, 5.977], [9.523, 7.202, 10.944], [9.474, 9.637, 10.141], [0.891, 0.568, 10.813], [3.296, 7.754, 7.956], [2.926, 1.389, 6.83], [8.011, 1.134, 7.091], [10.181, 9.2, 12.521], [4.444, 2.891, 11.675], [10.473, 7.84, 5.794], [5.292, 7.533, 6.059], [9.605, 1.288, 7.063], [10.063, 10.273, 6.682], [5.276, 0.503, 9.778], [0.107, 3.94, 6.344], [7.954, 8.522, 6.204], [10.096, 2.412, 5.955], [9.069, 7.889, 12.39], [5.482, 2.305, 20.474], [8.142, 9.51, 20.279], [1.575, 4.193, 22.333], [8.294, 0.692, 23.715], [6.635, 2.312, 18.649], [4.293, 7.698, 22.14], [3.048, 0.694, 23.725], [5.709, 2.444, 22.614], [7.826, 0.594, 18.114], [1.338, 5.997, 18.752], [3.75, 4.526, 16.685], [9.545, 4.196, 22.129], [0.153, 2.402, 20.37], [9.544, 0.695, 22.133], [4.344, 2.448, 24.091], [2.932, 9.43, 20.176], [4.294, 0.698, 22.137], [0.461, 5.944, 22.615], [7.946, 7.852, 18.353], [3.974, 9.131, 15.4], [5.441, 0.938, 15.596], [9.542, 7.695, 22.13], [1.574, 7.696, 22.335], [3.905, 6.105, 15.346], [9.592, 2.447, 24.089], [7.152, 9.445, 24.139], [7.151, 5.94, 24.144], [6.686, 9.452, 18.861], [5.708, 9.444, 22.617], [5.462, 6.054, 20.462], [8.156, 2.304, 20.084], [1.901, 2.444, 24.15], [1.464, 9.39, 18.726], [9.325, 0.665, 20.033], [0.202, 9.428, 20.462], [1.902, 9.445, 24.149], [0.124, 7.714, 18.454], [3.046, 7.694, 23.727], [6.823, 0.694, 22.323], [4.294, 4.202, 22.139], [1.574, 0.694, 22.337], [7.18, 4.229, 18.993], [0.461, 2.444, 22.618], [2.852, 2.391, 20.12], [9.292, 7.739, 20.009], [5.414, 7.93, 18.452], [9.593, 9.44, 24.089], [8.297, 7.691, 23.716], [9.044, 4.236, 20.056], [7.15, 2.442, 24.138], [4.013, 0.685, 20.009], [4.053, 7.664, 19.962], [0.46, 9.444, 22.618], [2.669, 7.59, 15.993], [6.824, 4.194, 22.324], [0.302, 2.359, 16.27], [8.135, 6.088, 20.151], [2.67, 7.661, 18.363], [6.82, 7.692, 22.331], [3.046, 4.194, 23.726], [9.592, 5.942, 24.086], [8.297, 4.192, 23.714], [4.674, 5.565, 18.112], [-0.165, 4.298, 18.51], [4.343, 5.945, 24.101], [0.081, 0.549, 18.447], [1.9, 5.945, 24.146], [6.679, 6.195, 18.593], [5.455, 9.465, 20.508], [2.826, 5.977, 20.229], [4.345, 9.447, 24.095], [5.706, 5.942, 22.622], [1.775, 4.912, 13.699], [5.287, 0.484, 18.406], [3.493, 0.545, 16.183], [2.424, 4.229, 18.42], [2.645, 0.639, 18.312], [1.686, 7.579, 14.332], [7.582, 0.759, 15.715], [0.128, 5.99, 20.468], [9.093, 7.004, 13.676], [9.795, 8.146, 15.866], [1.678, 9.369, 16.681], [7.103, 5.617, 16.646], [9.682, 0.366, 15.035], [2.656, 9.44, 12.814], [7.527, 1.88, 13.932], [2.866, 2.579, 16.454], [4.821, 3.108, 18.152], [6.137, 7.283, 14.568], [4.132, 4.175, 19.899], [1.696, 5.853, 16.668], [4.946, 8.365, 12.459], [1.18, 2.462, 18.316]]}, "run_times": ["melt and quench of 2 cells with the learned potential PET-MAD, 64 runs (166 atoms): 2,533 to 7,048 s each on 4 vCPUs (AMD EPYC, Intel Xeon).", "r²SCAN relaxation, 128 runs (166 atoms): 292 to 1,799 s each on 16 vCPUs (AMD EPYC, Intel Xeon).", "HSE06 single point, 4 runs (166 atoms): 450 to 884 s each on 16 vCPUs (AMD EPYC, Intel Xeon)."]}